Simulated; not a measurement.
{"formula": "Cs2Np3O8(SeO3)2", "space_group": "P-1", "property": "magnetic ground state among collinear orders", "method": {"name": "r²SCAN", "program": "dft", "known_error": "On compounds of Ce, Yb and the actinides in our tests, it told rightly whether a magnet has a net moment or is an antiferromagnet in 29 of 41, and gave moments to 30 of 43 that have no magnetic order."}, "notes": ["The moments are spins alone, and a site's is that within a sphere whose radius is about 0.4 of its atom's shortest bond.", "A label such as Np1 counts that element's sites, in the structure's order.", "The values with spin–orbit coupling rest on a further run, with no atom moved and the spins started along c. All the others leave it out. A small change in an actinide's spin doesn't show that the coupling matters little.", "A partly filled 5f shell has several states in r²SCAN, and a calculation can end in one that is up to 0.1 eV per atom above the lowest, with another gap and another ranking of the magnetic orders.", "The moments on neptunium are the spins alone, without the orbital moment, which opposes the spin and is usually as large or larger. The real moments on neptunium, and their order, may be quite different, or they may vanish.", "r²SCAN puts the filled 5f levels of neptunium too high and the empty ones too low, so the real gap may be much wider than r²SCAN's, as it was by 1.5 to 2 eV in our tests of three dioxides.", "With spin–orbit coupling a gap in r²SCAN is usually too narrow, so it needn't be nearer the real one than the gap without."], "caution": "Some of these results are doubtful; see the notes after them.", "values": {"magnetic_order": "antiferromagnetic", "kind_of_order_is_decided_in_this_method": true, "net_moment_μB_per_formula_unit": 0.0, "site_moments_μB": {"Np1": [0.82, -0.82], "Np2": [0.8, -0.8], "O2": [0.04, -0.04], "O6": [0.04, -0.04], "O7": [0.04, -0.04]}, "with_spin_orbit": {"sizes_of_spin_moments_μB": {"Np": 0.74}}, "without_it_on_the_same_k_points": {"sizes_of_spin_moments_μB": {"Np": 0.81}}, "list_of_orders": [{"order": "spins opposed in all of the Np2–Np2 pairs at 3.73 Å, none of the Np1–Np2 pairs at 3.87 Å, all of the Np2–Np2 pairs at 5.86 Å and none at 6.64 Å", "energy_meV_per_magnetic_atom": -1.8}, {"order": "the ground state's order (spins opposed in all of the Np2–Np2 pairs at 3.73 Å, none of the Np1–Np2 pairs at 3.87 Å, none of the Np2–Np2 pairs at 5.86 Å and none at 6.64 Å)", "energy_meV_per_magnetic_atom": -1.8}, {"order": "spins opposed in all of the Np2–Np2 pairs at 3.73 Å, none of the Np1–Np2 pairs at 3.87 Å, none of the Np2–Np2 pairs at 5.86 Å and all at 6.64 Å", "energy_meV_per_magnetic_atom": -1.8}, {"order": "parallel spins", "energy_meV_per_magnetic_atom": 0}]}, "structure": {"cell": {"a": 6.911, "b": 7.737, "c": 8.661, "alpha": 112.21, "beta": 99.21, "gamma": 100.57}, "sites": [["Cs", "2i", 0.2917, 0.6527, 0.1926], ["Np", "1a", 0, 0, 0], ["Np", "2i", 0.406, 0.81, 0.7745], ["Se", "2i", 0.1451, 0.3205, 0.4435], ["O", "2i", 0.0282, 0.7401, 0.7478], ["O", "2i", 0.052, 0.1765, 0.9153], ["O", "2i", 0.2326, 0.5611, 0.4996], ["O", "2i", 0.3161, 0.9814, 0.0246], ["O", "2i", 0.3249, 0.2262, 0.3582], ["O", "2i", 0.3716, 0.982, 0.6902], ["O", "2i", 0.4285, 0.6258, 0.8482]], "relaxed_in": "r²SCAN", "starting_structure": "a guess, made by putting other elements into another crystal's structure, and relaxing or resizing it with learned potentials"}, "ground_state": {"method": "r²SCAN", "program": "dft", "energy_above_hull_meV_per_atom": 0}, "notes_on_the_results": {"notes": ["By their coarse meshes of k-points, the list's energies can be several meV off.", "Spins are opposed in all of the Np2–Np2 pairs at 3.73 Å and in none of the Np1–Np2 pairs at 3.87 Å. The spins form alternating (1 0 −1) layers, 1.5 to 2.1 Å apart.", "This is the lowest state found from 18 collinear starts. The list's distances and energies, per Np, are from rougher runs with fewer k-points, on the structure relaxed from parallel spins. With the full k-points, and relaxed only where that promised a gain, this state lies 1.8 meV per Np below parallel spins. Relaxing this order promised next to no gain, so its structure is the one to which the parallel start relaxed. The list leaves out further states, from −1.8 up.", "The ground state's band edges weren't searched for again with spin–orbit coupling, so its gap with that may be too wide."]}}